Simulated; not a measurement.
{"case": "H as an interstitial at the interface of Au(001) on β-Ga₂O₃(100)", "method": "The results below are calculated by density functional theory, and not measured. Each follows the name of its functional. The learned potential PET-MAD relaxed 182 starting structures. From its lowest, the roomiest holes and displacements of the best, r²SCAN in our DFT code (PAW, 500 eV, Gaussian smearing of 0.1 eV) relaxed 33 to 0.02 eV/Å on a shifted 4×4 k-mesh, and gave the listed sites' values on 8×7. The slab has a dipole correction. Its two ends are held, at the distance that PET-MAD's relaxation or else the clean cell gave, unless r²SCAN's stress across it was over 0.3 GPa and so reset that. HSE06, also in our DFT code, ran on the whole cell at r²SCAN's structures. Its value is its difference from r²SCAN on 5×5, added to r²SCAN's. Taking that on 4×4 instead moves the energies and shifts that are given by up to 0.04 eV. Band edges are the bulk crystal's in the same functional, placed in the cell by the potential at its atoms. For the lower density, only each region's lowest site, and any undistorted rival of a distorted one, were relaxed again by r²SCAN in a wider cell, with spin where they had it and values on 3×3. The meshes leave a change of under about 0.03 eV between the densities unresolved. A site has spin only where a moment is given. Nothing has spin–orbit coupling.", "check_against_measurements": "Too few measurements were found to check this method on compounds: r²SCAN missed 5 measured shifts of the barrier, all but one by hydrogen at an unknown density, by 0.06 eV (root mean square), against 0.14 eV for guessing no change. At contacts on Si and Ge the same method failed its checks of both segregation energies and shifts. No measurement tested a segregation or partition energy at a contact on a compound, which site is lowest, the barriers themselves, or any value in HSE06 or at the lower density.", "numerical_checks": "In 24 cases at contacts, r²SCAN single points in VASP came within 0.08 eV of our DFT code's for one segregation energy each and any shift, and a finer k-mesh moved those by up to 0.04 eV. A longer search found no lower site for that energy but for a form of Se in Si that only a dense sheet can take. A slab thinner by a fifth moved four dopants' energies at one contact by up to 0.07 eV from the semiconductor's interior and 0.13 eV from the metal's.", "limits": "This is one ordered interface at 0 K, with one dopant atom in each cell. It has no steps, dislocations, vacancies, clusters or second phases, which can dominate a real sample, and nothing tests whether so much of the dopant would dissolve.", "interface": "Calculated figures here are r²SCAN's, unless another method is named. Au (fcc, space group Fm-3m, with a = 4.12 Å before straining) is laid with its (001) face on β-Ga₂O₃(100), and its [1 1 0] direction along the semiconductor's [0 1 0]. The semiconductor has r²SCAN's own lattice, and the contact is strained to fit it, by +4.2% along that direction and −0.4% across it. This orientation was picked because it fits a small cell, and needn't be the one in which a real film grows. The oxide ends in its (100)B cleavage, between layers of GaO₆ octahedra. The β-Ga₂O₃ ends in a plane of 4 O and 2 Ga. The next plane has 4 Au, and the one over it 4 Au. The two crystals' nearest atoms are 2.77 Å apart. The slab has 22 Å of the semiconductor under 14 Å of the contact. The contact's far face is held on the strained crystal's sites, and is bare. The semiconductor's far face is bare too. The learned potential PET-MAD searched over where the contact begins and how the two lie, with single atoms of Au added or removed, and r²SCAN relaxed 8 of its lowest structures. The lowest of those was taken. Short anneals with that potential then found no lower arrangement of the same atoms. The search may have missed a lower structure, and kept only abrupt ones, so any mixing or further reaction of the two crystals is left out. The structure wasn't compared with a measured one.", "definitions": "The segregation energy is that of the cell with H on the lowest site found at the interface, less that with it on the lowest found in one side's interior, both as an interstitial. It is negative where the dopant prefers the interface, which reaches from about 2.8 Å under the boundary to 4.4 Å over it. The boundary is the height at which β-Ga₂O₃, below, meets Au. The energies in sites count from that lowest site at the interface. Every cell is neutral and has one dopant, so in an interior too the dopants form a sheet. Its carriers can pass to the other side, 1 to 2 nm away, so that reference isn't a bulk crystal's at a set Fermi level. The shift is the doped cell's barrier for electrons less the clean cell's, from the electrostatic potential at the deep atoms of each side, so that it includes any band bending in the first 1 to 2 nm. The barrier for holes changes by as much the other way. A barrier lies between the Fermi level and a band edge of bulk β-Ga₂O₃, and is negative where the Fermi level is in that band. H was also tried in place of Au, with DFT only where the potential put that near the lowest. Sites that replace different atoms are compared at the chemical potentials that the crystals Ga₂O₃ and Au set. It wasn't tried in place of Ga or O, where it may lie lower.", "warnings": ["Some of these results are doubtful; see the notes after them."], "dopant_density_in_1e14_per_cm2": 2.83, "segregation_energy_eV": {"from the interior of β-Ga₂O₃": {"r2SCAN": -1.25, "HSE06": -1.31}, "from the interior of Au": {"r2SCAN": -0.69, "HSE06": -0.64}}, "electron_barrier_shift_eV": {"r2SCAN": 0.17, "HSE06": 0.2}, "lowest_site_at_the_interface": {"relaxed_in": "r2SCAN", "place": "the interface", "sort": "as an interstitial", "height_over_the_boundary_A": 0.9, "neighbours": "2 Au at 1.75 to 1.76 Å"}, "partition_energy_eV": {"inside Au less inside β-Ga₂O₃": {"r2SCAN": -0.56, "HSE06": -0.67}}, "barriers_eV": {"r2SCAN": {"clean": {"for electrons": 0.17, "for holes": 2.86}, "doped": {"for electrons": 0.34, "for holes": 2.69}}, "HSE06": {"clean": {"for electrons": 0.49, "for holes": 3.69}, "doped": {"for electrons": 0.69, "for holes": 3.49}}}, "at_a_lower_density_in_r2SCAN": {"dopant_density_in_1e14_per_cm2": 0.71, "segregation_energy_eV": {"from the interior of β-Ga₂O₃": -0.74, "from the interior of Au": -0.62}, "electron_barrier_shift_eV": 0.04, "neighbours_at_the_interface": "2 Au at 1.75 to 1.76 Å"}, "sites": [{"relaxed_in": "r2SCAN", "place": "the interior of β-Ga₂O₃", "sort": "as an interstitial", "height_over_the_boundary_A": -12.4, "neighbours": "1 O at 0.98 Å", "counts_as_the_interface": false, "energy_eV": {"r2SCAN": 1.34}, "raises_the_upper_ends_levels_against_the_lowers_by_eV": {"r2SCAN": 0.63}}, {"relaxed_in": "r2SCAN", "place": "the interior of β-Ga₂O₃", "sort": "as an interstitial", "height_over_the_boundary_A": -9.3, "neighbours": "1 O at 1.06 Å", "counts_as_the_interface": false, "energy_eV": {"r2SCAN": 1.25, "HSE06": 1.31}, "raises_the_upper_ends_levels_against_the_lowers_by_eV": {"r2SCAN": 0.5}}, {"relaxed_in": "r2SCAN", "place": "the interface", "sort": "as an interstitial", "height_over_the_boundary_A": -0.3, "neighbours": "1 O at 1.03 Å and 1 Au at 2.02 Å", "counts_as_the_interface": true, "energy_eV": {"r2SCAN": 0.28}, "electron_barrier_shift_eV": {"r2SCAN": -0.33}}, {"relaxed_in": "r2SCAN", "place": "the interface", "sort": "as an interstitial", "height_over_the_boundary_A": 0.8, "neighbours": "2 Au at 1.74 Å", "counts_as_the_interface": true, "energy_eV": {"r2SCAN": 0.03, "HSE06": 0.04}, "electron_barrier_shift_eV": {"r2SCAN": 0.21, "HSE06": 0.24}}, {"relaxed_in": "r2SCAN", "place": "the interface", "sort": "as an interstitial", "height_over_the_boundary_A": 0.9, "neighbours": "2 Au at 1.75 to 1.76 Å", "counts_as_the_interface": true, "energy_eV": {"r2SCAN": 0.0, "HSE06": 0.0}, "electron_barrier_shift_eV": {"r2SCAN": 0.17, "HSE06": 0.2}}, {"relaxed_in": "r2SCAN", "place": "the interface", "sort": "as an interstitial", "height_over_the_boundary_A": 0.9, "neighbours": "2 Au at 1.74 Å", "counts_as_the_interface": true, "energy_eV": {"r2SCAN": 0.1}, "electron_barrier_shift_eV": {"r2SCAN": 0.25}}, {"relaxed_in": "r2SCAN", "place": "the interior of Au", "sort": "as an interstitial", "height_over_the_boundary_A": 6.4, "neighbours": "4 Au at 1.89 to 1.92 Å", "counts_as_the_interface": false, "energy_eV": {"r2SCAN": 0.69}}, {"relaxed_in": "r2SCAN", "place": "the interior of Au", "sort": "as an interstitial", "height_over_the_boundary_A": 10.3, "neighbours": "4 Au at 1.89 to 1.91 Å", "counts_as_the_interface": false, "energy_eV": {"r2SCAN": 0.69, "HSE06": 0.64}}], "change_in_an_electrons_potential_energy": {"about": "In r²SCAN, with the dopant on that lowest site: the median over the other atoms in slices of 4 Å, against the deep atoms of β-Ga₂O₃.", "height_over_the_boundary_A": [-22, -18, -14, -10, -6, -2, 2, 6, 10, 14], "eV": [0.01, 0.0, 0.0, -0.01, -0.01, 0.02, -0.18, -0.17, -0.17, -0.17]}, "structures": {"about": "Cartesian positions in Å, both relaxed in r²SCAN. The doped one has the lowest site at the interface, and began with the dopant in a hole of the clean one. Atoms count from 1.", "cell": [[-6.0771, 0.0, 0.0], [-3.0385, -5.8078, 0.0], [0.0, 0.0, 51.5767]], "boundary_z": 29.75, "held_atoms": [1, 2, 3, 4, 5, 15, 21, 22, 23, 24, 25, 35, 99, 100, 103, 104, 107, 108, 111, 112], "clean": ["Ga -4.551 -5.758 7.304", "Ga -3.031 -2.862 6.695", "O -4.551 -1.605 6.446", "O -4.551 -4.112 6.426", "O -3.031 -5.745 8.366", "Ga -1.512 -2.852 9.606", "Ga -6.070 -1.423 13.321", "Ga -6.070 -0.034 10.320", "Ga -7.589 -4.256 12.531", "O -4.551 -1.232 10.441", "O -3.031 -3.035 12.441", "O -7.589 -4.463 10.524", "O -3.031 -5.638 12.351", "O -4.551 -1.383 14.358", "O -3.031 -2.885 8.588", "Ga -6.070 -4.334 15.493", "Ga -4.551 -1.515 16.293", "O -3.031 -2.723 16.366", "O -3.031 -0.115 16.470", "O -7.589 -4.374 14.460", "Ga -7.589 -5.758 7.304", "Ga -6.070 -2.861 6.695", "O -1.512 -1.605 6.446", "O -7.589 -4.112 6.426", "O -6.070 -5.745 8.366", "Ga -4.550 -2.852 9.606", "Ga -3.031 -1.423 13.321", "Ga -3.031 -0.034 10.319", "Ga -4.551 -4.256 12.531", "O -1.512 -1.232 10.441", "O -6.070 -3.035 12.441", "O -4.551 -4.463 10.524", "O -6.070 -5.638 12.351", "O -1.512 -1.383 14.358", "O -6.070 -2.885 8.588", "Ga -3.031 -4.334 15.493", "Ga -1.512 -1.515 16.293", "O -6.070 -2.723 16.366", "O -6.070 -0.115 16.470", "O -4.551 -4.374 14.460", "Ga -4.551 -2.887 19.275", "Ga -6.070 -5.708 18.473", "O -7.589 -4.498 18.401", "O -4.551 -1.300 18.295", "O -3.032 -2.847 20.308", "Ga -4.551 -5.799 21.443", "Ga -3.032 -2.970 22.239", "O -7.589 -4.187 22.322", "O -1.512 -1.582 22.418", "O -3.032 -0.032 20.407", "Ga -1.512 -2.887 19.275", "Ga -3.032 -5.708 18.473", "O -4.551 -4.498 18.401", "O -1.512 -1.300 18.296", "O -6.070 -2.847 20.308", "Ga -7.589 -5.799 21.443", "Ga -6.070 -2.970 22.239", "O -4.551 -4.187 22.322", "O -4.551 -1.582 22.418", "O -6.070 -0.032 20.407", "Ga -3.031 -4.364 25.184", "Ga -1.512 -1.374 24.440", "O -3.032 -0.173 24.335", "O -3.032 -2.760 24.247", "O -7.589 -4.332 26.208", "Ga -6.070 -1.461 27.446", "Ga -7.590 -4.358 28.115", "O -6.070 -5.621 28.319", "O -6.070 -3.098 28.342", "O -1.513 -1.475 26.392", "Au -7.518 -4.353 33.089", "Au -9.039 -5.806 35.085", "Au -1.443 -1.451 37.083", "Au -4.479 -1.449 33.080", "Au -6.000 -2.901 35.086", "Au -7.520 -4.355 37.087", "Au -9.034 -5.802 31.125", "Au -5.995 -2.901 31.126", "Ga -6.070 -4.364 25.184", "Ga -4.551 -1.374 24.440", "O -6.070 -0.173 24.335", "O -6.070 -2.760 24.247", "O -4.551 -4.332 26.208", "Ga -3.032 -1.461 27.446", "Ga -4.551 -4.358 28.115", "O -3.032 -5.621 28.319", "O -3.032 -3.098 28.342", "O -4.551 -1.475 26.392", "Au -4.480 -4.353 33.089", "Au -6.000 -5.806 35.085", "Au -4.481 -1.451 37.083", "Au -1.441 -1.449 33.080", "Au -2.962 -2.901 35.086", "Au -4.481 -4.355 37.087", "Au -5.995 -5.802 31.125", "Au -2.957 -2.901 31.126", "Au -2.962 -0.001 39.084", "Au -4.481 -1.453 41.087", "Au -6.002 -2.907 43.080", "Au -7.528 -4.367 45.077", "Au -6.000 -0.001 39.084", "Au -1.443 -1.453 41.087", "Au -2.963 -2.907 43.080", "Au -4.490 -4.367 45.077", "Au -6.000 -2.902 39.085", "Au -7.520 -4.357 41.084", "Au -6.002 -0.003 43.080", "Au -1.451 -1.464 45.077", "Au -2.962 -2.902 39.085", "Au -4.481 -4.357 41.084", "Au -2.963 -0.003 43.080", "Au -4.490 -1.464 45.077"], "doped": ["Ga -4.551 -5.758 7.088", "Ga -3.031 -2.862 6.479", "O -4.551 -1.605 6.230", "O -4.551 -4.112 6.210", "O -3.031 -5.745 8.151", "Ga -1.512 -2.849 9.391", "Ga -6.068 -1.418 13.110", "Ga -6.069 -0.030 10.105", "Ga -7.588 -4.251 12.319", "O -4.550 -1.229 10.227", "O -3.030 -3.029 12.229", "O -7.588 -4.460 10.311", "O -3.030 -5.633 12.138", "O -4.549 -1.377 14.147", "O -3.031 -2.885 8.372", "Ga -6.068 -4.324 15.282", "Ga -4.548 -1.504 16.082", "O -3.029 -2.713 16.156", "O -3.028 -0.105 16.260", "O -7.587 -4.366 14.249", "Ga -7.589 -5.758 7.088", "Ga -6.070 -2.861 6.479", "O -1.512 -1.605 6.230", "O -7.589 -4.112 6.210", "O -6.070 -5.745 8.150", "Ga -4.550 -2.849 9.391", "Ga -3.029 -1.418 13.110", "Ga -3.031 -0.030 10.105", "Ga -4.549 -4.251 12.319", "O -1.511 -1.229 10.226", "O -6.068 -3.029 12.229", "O -4.550 -4.460 10.311", "O -6.069 -5.633 12.138", "O -1.510 -1.377 14.147", "O -6.070 -2.885 8.372", "Ga -3.029 -4.324 15.282", "Ga -1.509 -1.504 16.082", "O -6.067 -2.713 16.156", "O -6.067 -0.105 16.260", "O -4.548 -4.366 14.249", "Ga -4.547 -2.876 19.065", "Ga -6.066 -5.696 18.263", "O -7.585 -4.487 18.190", "O -4.547 -1.288 18.085", "O -3.027 -2.834 20.098", "Ga -4.546 -5.783 21.233", "Ga -3.027 -2.953 22.029", "O -7.585 -4.172 22.113", "O -1.507 -1.567 22.207", "O -3.027 -0.017 20.197", "Ga -1.508 -2.876 19.065", "Ga -3.028 -5.696 18.263", "O -4.547 -4.487 18.190", "O -1.509 -1.288 18.085", "O -6.066 -2.834 20.098", "Ga -7.585 -5.783 21.233", "Ga -6.065 -2.953 22.029", "O -4.546 -4.172 22.113", "O -4.546 -1.567 22.208", "O -6.066 -0.017 20.197", "Ga -3.026 -4.348 24.967", "Ga -1.507 -1.361 24.233", "O -3.026 -0.160 24.126", "O -3.026 -2.742 24.034", "O -7.583 -4.308 25.986", "Ga -6.065 -1.447 27.242", "Ga -7.583 -4.339 27.885", "O -6.060 -5.594 28.082", "O -6.065 -3.078 28.152", "O -1.506 -1.467 26.184", "Au -7.533 -4.381 33.106", "Au -9.050 -5.834 35.085", "Au -1.451 -1.467 37.084", "Au -4.487 -1.478 33.103", "Au -6.006 -2.926 35.096", "Au -7.522 -4.378 37.091", "Au -9.136 -5.838 31.085", "Au -6.012 -2.938 31.117", "Ga -6.063 -4.348 24.967", "Ga -4.545 -1.361 24.234", "O -6.064 -0.160 24.126", "O -6.064 -2.742 24.034", "O -4.544 -4.305 25.988", "Ga -3.024 -1.447 27.241", "Ga -4.544 -4.339 27.891", "O -3.028 -5.595 28.085", "O -3.024 -3.078 28.150", "O -4.545 -1.464 26.187", "Au -4.491 -4.374 33.090", "Au -6.006 -5.826 35.086", "Au -4.492 -1.461 37.091", "Au -1.451 -1.493 33.092", "Au -2.972 -2.926 35.101", "Au -4.484 -4.377 37.088", "Au -5.923 -5.843 31.086", "Au -2.970 -2.935 31.115", "Au -2.960 -0.016 39.088", "Au -4.484 -1.457 41.082", "Au -6.002 -2.907 43.080", "Au -7.528 -4.367 45.077", "Au -6.010 -0.009 39.089", "Au -1.443 -1.466 41.089", "Au -2.963 -2.907 43.080", "Au -4.490 -4.367 45.077", "Au -6.004 -2.915 39.086", "Au -7.521 -4.363 41.080", "Au -6.002 -0.003 43.080", "Au -1.451 -1.464 45.077", "Au -2.966 -2.915 39.087", "Au -4.486 -4.355 41.087", "Au -2.963 -0.003 43.080", "Au -4.490 -1.464 45.077", "H -7.532 -5.908 30.378"]}, "notes_on_the_results": {"warnings": ["On some of the other sites r²SCAN's Fermi level reaches a band edge, which limits their shifts.", "In r²SCAN the segregation energy from β-Ga₂O₃ changes by +0.51 eV at the lower density, so the main value isn't a lone dopant's."]}, "run_times": ["r²SCAN relaxation in our DFT code, 64 runs (112 to 113 atoms): 139 to 1,202 s each on 16 vCPUs (AMD EPYC).", "search of the dopant's sites with the learned potential PET-MAD (112 atoms): 325 s on 16 vCPUs (Intel Xeon).", "r²SCAN single point in our DFT code, 22 runs (1 to 113 atoms): 12 to 696 s each on 16 vCPUs (AMD EPYC).", "HSE06 single point in our DFT code, 5 runs (112 to 113 atoms): 509 to 797 s each on 60 vCPUs (Intel Xeon).", "HSE06 single point in our DFT code, 5 runs (112 to 113 atoms): 245 to 332 s each on 32 vCPUs (AMD EPYC).", "r²SCAN relaxation in our DFT code, 4 runs (448 to 449 atoms): 369 to 2,010 s each on 32 vCPUs (AMD EPYC).", "r²SCAN single point in our DFT code, 4 runs (448 to 449 atoms): 421 to 1,246 s each on 32 vCPUs (AMD EPYC).", "r²SCAN band edges of a bulk crystal in our DFT code, 2 runs (10 atoms): 10 to 37 s each on 16 vCPUs (AMD EPYC).", "HSE06 band edges of a bulk crystal in our DFT code (10 atoms): 34 s on 16 vCPUs (AMD EPYC)."]}